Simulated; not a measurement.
{"material": "R-3c Al₂O₃(01-12) on Im-3m Mo(100)", "what": "A dielectric film's permittivity, and the inverse capacitance of its ideal interface, calculated in r²SCAN+rVV10", "check_against_measurements": "The interface capacitance from this method failed its check against measurements, so it is only an ideal, abrupt interface's and shouldn't be taken for a real device's. On six measured capacitors it did worse than guessing, being about 60 m²/F too low for two of amorphous Al₂O₃, for which sapphire stood in, and from 7 too low to 9 too high for the others. The permittivities were far better than guessing, but also missed the bars that were set beforehand: the static one through a few crystals with soft modes, and the electronic one narrowly.", "cell": {"method": "Both lattices are from r²SCAN+rVV10 in VASP, and the electrode is strained to fit the film. This is the pair's smallest fit, whose faces needn't be those that would grow. The learned potential PET-MAD, with D3's dispersion, relaxed 32 placings and chose the endings and how the two lie. r²SCAN+rVV10 in our DFT code then relaxed the stack to 0.01 eV/Å, within any symmetry that it nearly had, and with the electrode's last 3 Å held where that potential left it. The DFT runs have no spin. It wasn't searched for unstable modes, and nothing tests whether the two would react.", "film": {"bulk_lattice_lengths_A": [4.749, 4.749, 12.952], "atoms": 140, "thickness_between_outer_atoms_A": 23.0, "plane_at_the_interface_before_relaxing": "4 Al and 4 O"}, "electrode": {"bulk_lattice_lengths_A": [3.149, 3.149, 3.149], "atoms": 35, "thickness_between_outer_atoms_A": 9.4, "plane_at_the_interface_before_relaxing": "5 Mo", "strain_in_the_plane": "+2.7% and −4.6%"}, "shortest_distance_across": "2.18 Å, from the electrode's Mo to the film's O"}, "definitions": "The permittivity is along the film's normal. For a film of thickness t, 1/C per area is t/(ε ε₀) plus this one interface's inverse capacitance, and a capacitor's other interface adds its own. t counts from where the film would begin if all its atoms had the density of its middle, and each Å by which that plane is moved into the film adds 11.29/ε m²/F. A negative value only means that the film acts thinner than t. The added oxide thickness is the same quantity in Å of SiO₂. The electrode's imperfect screening is included. A small part of that, the Fermi level's rise within its bands, was worked out from its levels outside the program. Here t counts from 1.13 Å above the electrode's highest atom. Our DFT code's own output counts t from the input's dielectric_boundary, midway between the two sides, and lacks that small part, so it prints another value.", "with_relaxed_ions": {"method": "r²SCAN+rVV10, on 4×4 k-points with 0.15 eV of Gaussian smearing. A charged sheet over the film draws in 3×10¹² electrons per cm², and the values come from a straight line through the potential's change in the film. The ions relax in its field, at 0 K, with the film free along its normal and in shear but clamped in its plane. Constant forces cancel those that the first relaxation left.", "program": "Our DFT code (PAW, 500 eV)", "known_error": "The permittivity was a median of 4% from measurements at room temperature, on 39 crystals, but four of the five measured above 30 came out 18 to 110% too high. The inverse capacitance failed its check, and in trials on about 40 stacks a thicker film, a tighter relaxation or an electrode's finer k-mesh moved it by up to 0.8 m²/F, but for one that then fell into another structure.", "errors_from_the_lines_bend_and_any_leak_alone": {"permittivity": 0.02, "inverse_capacitance_m2_per_F": 0.03}, "static_permittivity": 9.9, "inverse_interface_capacitance_m2_per_F": -1.1, "added_oxide_thickness_A": -0.4}, "with_frozen_ions": {"method": "r²SCAN+rVV10, on 4×4 k-points with 0.15 eV of Gaussian smearing. A charged sheet over the film draws in 3×10¹² electrons per cm², and the values come from a straight line through the potential's change in the film. The ions are frozen.", "program": "Our DFT code (PAW, 500 eV)", "known_error": "The permittivity was 5% too high on average, against 36 measured crystals. This inverse capacitance wasn't compared with measurements. A k-mesh twice as fine moved it by up to 0.3 m²/F on ten electrodes. VASP repeated it within 0.5 on five of the six stacks that had a value in both codes.", "errors_from_the_lines_bend_and_any_leak_alone": {"permittivity": 0.0009, "inverse_capacitance_m2_per_F": 0.01}, "electronic_permittivity": 3.11, "inverse_interface_capacitance_m2_per_F": -1.1, "added_oxide_thickness_A": -0.4}, "bulk_crystal": {"method": "The dielectric response of the film's bulk crystal in r²SCAN+rVV10, along the film's normal, at 0 K and in a fixed cell", "program": "our DFT code", "known_error": "Against measurements, the electronic value was 5% too high on average (41 crystals). The static one was a median of 5% off (43), but up to 60% too high where a mode is soft, and over three times too high in rutile.", "pressure_at_this_lattice_GPa": 0.8, "static_permittivity": 9.78, "electronic_permittivity": 3.11}, "structure": {"about": "As relaxed above. The first 140 atoms are the film's.", "cell_in_the_plane_A": [[4.749, 5.115], [-4.749, 5.115]], "symbols": "O O Al Al O O Al Al O O O O Al Al O O Al Al O O O O Al Al O O Al Al O O O O Al Al O O Al Al O O O O Al Al O O Al Al O O O O Al Al O O Al Al O O O O Al Al O O Al Al O O O O Al Al O O Al Al O O O O Al Al O O Al Al O O O O Al Al O O Al Al O O O O Al Al O O Al Al O O O O Al Al O O Al Al O O O O Al Al O O Al Al O O O O Al Al O O Al Al O O Mo Mo Mo Mo Mo Mo Mo Mo Mo Mo Mo Mo Mo Mo Mo Mo Mo Mo Mo Mo Mo Mo Mo Mo Mo Mo Mo Mo Mo Mo Mo Mo Mo Mo Mo", "positions_A": "-1.71 7.04 40.14; -0.87 9.60 40.14; -0.24 6.15 39.74; 2.40 3.59 39.74; 1.34 5.07 39.23; 0.83 2.51 39.23; -2.49 6.51 38.46; -0.09 9.06 38.46; -0.84 5.77 38.01; -1.75 8.33 38.01; 0.63 4.03 36.74; -3.21 6.59 36.74; 2.27 3.26 36.34; -0.10 5.82 36.34; -1.03 7.26 35.63; 3.19 4.70 35.63; -0.11 8.70 34.94; -2.47 6.15 34.94; 1.54 2.82 34.58; -4.12 5.38 34.58; -1.75 6.24 33.23; -0.83 8.79 33.23; -0.10 5.47 32.88; 2.27 2.91 32.88; 1.35 4.35 32.17; 0.82 1.79 32.17; -2.48 5.79 31.46; -0.10 3.24 31.46; 3.92 5.03 31.10; -1.75 7.58 31.10; 0.62 3.32 29.75; -3.21 5.88 29.75; -2.48 7.67 29.40; -0.10 10.23 29.40; -1.02 6.56 28.69; 3.19 4.00 28.69; -0.10 2.88 27.98; -2.48 5.44 27.98; 1.54 2.12 27.62; 0.62 4.67 27.62; -1.75 5.53 26.28; -0.83 8.08 26.28; -0.10 9.87 25.92; -2.48 7.32 25.92; 1.35 3.64 25.21; -3.93 6.20 25.21; 2.27 5.09 24.50; -0.10 2.53 24.50; -0.83 9.44 24.15; -1.75 6.88 24.15; 0.62 2.62 22.79; 1.54 5.17 22.80; -2.48 6.96 22.44; -0.10 9.53 22.45; -1.02 5.85 21.73; -1.56 8.41 21.75; -0.10 2.18 21.01; 2.26 4.72 21.03; -3.20 6.53 20.65; 0.62 3.95 20.64; 2.99 4.81 19.35; -0.83 7.39 19.36; -0.12 9.17 18.99; -2.46 6.63 18.94; 1.33 2.92 18.13; -3.94 5.50 18.25; 2.30 4.39 17.51; -0.20 1.77 17.51; -0.79 8.75 17.21; -1.68 6.18 17.25; 3.04 7.04 40.14; -0.87 4.49 40.14; -0.24 1.04 39.74; -2.35 3.59 39.74; -3.41 5.07 39.23; 0.83 7.62 39.23; 2.25 6.51 38.46; -0.09 3.95 38.46; 3.91 5.77 38.01; -1.75 3.21 38.01; 0.63 9.15 36.74; 1.54 6.59 36.74; -2.48 3.26 36.34; -0.10 0.71 36.34; -1.03 2.15 35.63; -1.56 4.70 35.63; -0.11 3.59 34.94; 2.28 6.15 34.94; 1.54 7.93 34.58; 0.63 5.38 34.58; 3.00 6.24 33.23; -0.83 3.68 33.23; -0.10 0.35 32.88; -2.48 2.91 32.88; -3.40 4.35 32.17; 0.82 6.91 32.17; 2.27 5.79 31.46; -0.10 8.35 31.46; -0.83 5.03 31.10; -1.75 2.47 31.10; 0.62 8.44 29.75; 1.54 5.88 29.75; 2.27 7.67 29.40; -0.10 5.11 29.40; -1.02 1.44 28.69; -1.56 4.00 28.69; -0.10 8.00 27.98; 2.27 5.44 27.98; 1.54 7.23 27.62; -4.13 4.67 27.62; 3.00 5.53 26.28; -0.83 2.97 26.28; -0.10 4.76 25.92; 2.27 7.32 25.92; 1.35 8.76 25.21; 0.82 6.20 25.21; -2.48 5.09 24.50; -0.10 7.64 24.50; -0.83 4.32 24.14; 3.00 6.88 24.14; 0.63 7.73 22.80; -3.20 5.18 22.80; 2.27 6.96 22.44; -0.11 4.40 22.44; 3.73 5.85 21.74; -1.56 3.29 21.73; -0.10 7.29 21.04; -2.48 4.74 21.01; 1.54 6.52 20.68; 0.62 9.09 20.68; -1.76 4.81 19.31; -0.83 2.25 19.30; -0.12 4.04 18.93; 2.26 6.59 18.99; 1.36 8.05 18.29; 0.81 5.48 18.28; -2.52 4.45 17.56; -0.05 6.97 17.61; -0.88 3.54 17.13; 2.93 6.12 17.22; 1.85 5.96 6.00; 2.79 3.91 7.39; 1.84 5.96 9.01; 2.78 3.92 10.60; 1.84 5.97 12.15; 2.79 3.93 13.78; 1.90 6.05 15.25; -0.05 10.05 6.00; 0.89 8.01 7.39; -0.06 10.05 9.01; 0.88 8.00 10.59; -0.06 10.03 12.17; 0.90 8.01 13.78; 0.00 9.86 15.28; 0.90 2.89 6.00; -2.91 5.96 7.39; 0.89 2.89 9.02; -2.91 5.96 10.59; 0.89 2.89 12.19; -2.94 5.93 13.75; 0.88 2.99 15.38; -1.00 6.98 6.00; -0.06 4.94 7.39; -1.01 6.98 9.01; -0.06 4.94 10.58; -1.02 6.99 12.16; -0.04 5.01 13.74; -1.22 6.90 15.23; -1.95 3.91 6.00; -1.01 1.87 7.39; -1.96 3.92 9.00; -1.00 1.87 10.59; -1.95 3.91 12.13; -0.99 1.82 13.76; -1.77 3.78 15.15"}, "run_times": ["structure search with the learned potential PET-MAD and D3 (175 atoms): 478 s on 16 vCPUs (AMD EPYC).", "r²SCAN+rVV10 relaxation of the stack in our DFT code (175 atoms): 1,002 s on 32 vCPUs (AMD EPYC).", "r²SCAN+rVV10 gating of the stack with frozen ions in our DFT code (175 atoms): 924 s on 16 vCPUs (AMD EPYC).", "r²SCAN+rVV10 gating of the stack with relaxed ions in our DFT code (175 atoms): 3,912 s on 32 vCPUs (AMD EPYC).", "r²SCAN+rVV10 dielectric response of the bulk crystal in our DFT code (10 atoms): 32 s on 16 vCPUs (AMD EPYC)."]}